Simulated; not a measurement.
{"fragment": "Ir(cyclo[CCH2CH2CHCHCH2CH2CH])(MeCp)", "formula": "IrC14H18", "covered_by": "N*, 6 in the cell, or 3.7 a nm²", "abbreviations": {"MeCp": "methylcyclopentadienyl, C6H7"}, "face": "Ir(111)", "about": "Part of a network of reactions for the thermal atomic layer deposition of Ir on itself. The slab was cut from the crystal at rev-vdW-DF2's lattice (a = 3.859 Å), and is 11.1 Å thick, with its lowest 67% of atoms held. In rev-vdW-DF2's tests of this slab with Cl, CO and an adatom, a finer k-mesh than the energies' moved an energy of adsorption by up to 0.02 eV (1.0%), a wider cell (where the site was the same) by 0.05 eV (2.3%), and more held layers by 0.06 eV (2.9%), where the percentages are of those energies' mean size.", "method": "Plane-wave PAW DFT in our DFT code. rev-vdW-DF2 made the structures and vibrations, from starts that learned potentials proposed, and r²SCAN+rVV10, optB88-vdW and RPBE are single points on those structures. optB88-vdW is close kin to rev-vdW-DF2, so their agreement shows little. RPBE has no dispersion, so it binds large fragments too weakly, to the slab and to each other. A star marks what is adsorbed. Energies are electronic, with no zero-point energy unless they say so. PET-MAD ran with D3 dispersion. The slab is Ir150, with its lowest 100 atoms held, in a cell of 1.61 nm² by 30 Å, with a dipole correction. Its k-mesh is 2×2 shifted for structures and 3×3 shifted for energies, which are extrapolated from a Gaussian smearing of 0.2 eV. Each energy had a search for lower electronic states. rev-vdW-DF2's also tested for a magnet, and the other methods have spin only where it found one. In a bond or a structure the slab's atoms are marked (s) and the layer's (l), and z is from the slab's highest atom under the layer alone. Atoms count as bonded within 1.22 times the sum of their covalent radii plus 0.1 Å, and hollows of different stacking aren't told apart. Wavenumbers are with the slab held still, so by the reduced mass the stretch of a bond to one of its atoms is too low, by up to about half where that atom is much the lighter. The layer is held still too, so the stretch of a heavy atom's bond to one of its light atoms can be several times too low. The layer's copies are spectators, and whatever the equation names is added to them. Every structure has that same count, which stay whole on the slab but are arranged anew, and its energy is taken against the layer alone, as its own search arranged it, which needn't be the lowest way. What is added can squeeze the spectators into the rest of a small cell, which can cost more than on a wide face at this coverage. Only a metal atom that is added, bare or in a complex, may bond to spectators, and not if one of its ligands is their like. Any other bond to one counts as another species, and so as another step. Whether such a layer would form, or last at a process's temperature, isn't tested here.", "the_layer_alone_in_rev-vdW-DF2": {"copies_by_their_bonds": {"N to 3 Ir": 6}}, "known_errors": ["Against 9 binding energies of H, O and small molecules on Ru, Rh and Ir, derived from measurements, the mean absolute error was 0.33 eV (29% of the mean size) in rev-vdW-DF2, 0.49 (43%) in r²SCAN+rVV10, 0.33 (29%) in optB88-vdW and 0.29 (25%) in RPBE. In rev-vdW-DF2, all of them were too strong. RPBE's error is mostly that of NH₃ and two alkanes, which it binds too weakly or not at all. In rev-vdW-DF2, 7 differences between them of over 0.2 eV (0.61 on average) were 25% off, and 100% had the right sign. So rev-vdW-DF2 missed our pass mark (0.2 eV and 25%, with differences under 50% off and 85% right in sign). Trends between faces are barely tested. No measured case had a halogen, a precursor or a large ligand, or was on Mo or a compound.", "In all 26 whole reactions that were checked against tabulated enthalpies (of metal halides, carbonyls and RuO₄), all four methods put the way from the gaseous precursor to the film too far uphill, by a mean 1.6 to 1.9 eV a molecule (47% to 57% of the mean size). Their spread doesn't show this error, and how it's shared among the steps is unknown.", "That check is of clean faces. Among spectators only two values were checked, water's binding among O on Ru and CO's barrier to burning among O on Rh (with 0.44 of a layer, against the measured 0.5), and the mean absolute error was 0.18 eV (20% of the mean size) in rev-vdW-DF2, 0.33 (37%) in r²SCAN+rVV10, 0.18 (21%) in optB88-vdW and 0.27 (30%) in RPBE. These are too few for a pass.", "A lower arrangement may exist. A fragment that is no step's reactant has seldom had such a start.", "Of 161 random states and tops on covered faces, a search twice as long from another seed found one lower by over 0.1 eV for 29 (18%), by 1.12 eV at most, and only a higher one for 25. It found one for 1 of the 2 that had none.", "In 14 random cases with no spin in the narrower cells, VASP's r²SCAN+rVV10 gave the saddles' heights over their two ends within 0.008 eV of this program's on average (1.0% of their mean size), and 0.04 eV at worst."], "search": "The learned potential PET-MAD relaxed 73 starts, and then 32 changes to the lowest. Some were set aside, as it bonded to a spectator (5 starts); it broke up (3 starts). Another learned potential relaxed the lowest again. DFT relaxed 4 of the proposed structures.", "reaction": "Ir(solid) + 14 CH4(g) → Ir(cyclo[CCH2CH2CHCHCH2CH2CH])(MeCp)* + 19 H2(g)", "its_energy_eV": {"covered": {"rev-vdW-DF2": 12.06, "r²SCAN+rVV10": 13.35, "optB88-vdW": 12.03, "RPBE": 17.31, "range": "5.28 eV, 39% of their mean size (1.32 eV without RPBE)", "signs": "agree"}, "clean": {"rev-vdW-DF2": 11.35, "r²SCAN+rVV10": 12.56, "optB88-vdW": 11.4, "RPBE": 16.49}}, "rise_from_the_clean_face_eV": {"rev-vdW-DF2": 0.71, "r²SCAN+rVV10": 0.79, "optB88-vdW": 0.63, "RPBE": 0.82, "range": "0.19 eV, 26% of their mean size (0.16 eV without RPBE)", "signs": "agree"}, "in_rev-vdW-DF2": {"bonded": "Ir to 4 Ir; C to 1 Ir (×5)", "bonded_on_the_clean_face": "Ir to 4 Ir; C to 1 Ir (×5)", "bonds_to_the_slab_Å": {"Ir1–Ir(s)": [2.58, 2.62, 2.94, 2.95], "C6–Ir(s)": [2.24], "C9–Ir(s)": [2.17], "C11–Ir(s)": [2.14], "C13–Ir(s)": [2.23], "C15–Ir(s)": [2.03]}, "own_bonds_Å": {"C2–C6": 1.5, "Ir1–C7": 2.12, "C6–C7": 1.51, "C7–C9": 1.51, "C9–C11": 1.51, "C6–C13": 1.43, "C11–C13": 1.48, "Ir1–C15": 2.18, "Ir1–C16": 2.15, "C15–C16": 1.44, "C16–C18": 1.52, "C18–C21": 1.55, "Ir1–C24": 2.21, "C21–C24": 1.53, "Ir1–C26": 2.23, "C24–C26": 1.41, "C26–C28": 1.51, "C15–C31": 1.52, "C28–C31": 1.54}, "bader_charge_e": 0.21, "bader_charges_e": {"Ir1": 0.41, "C2": 0.03, "C6": -0.05, "C7": -0.08, "C9": -0.09, "C11": -0.09, "C13": -0.09, "C15": -0.18, "C16": -0.08, "C18": 0.05, "C21": 0.04, "C24": -0.08, "C26": -0.07, "C28": 0.04, "C31": 0.04}, "work_function_eV": {"the_layer_alone": 5.92, "with_it": 4.54}, "wavenumbers_cm-1": "55 77 87 113 137 149 156 172 197 208 221 245 257 273 285 325 336 351 373 385 432 436 444 484 537 562 580 614 654 668 684 736 789 796 799 852 859 862 876 876 887 906 911 938 956 963 972 982 994 998 1003 1006 1042 1053 1072 1138 1147 1157 1171 1194 1200 1205 1209 1225 1228 1267 1271 1273 1307 1312 1348 1355 1356 1367 1409 1420 1425 1431 1435 1452 1460 2899 2904 2911 2915 2944 2947 2954 2972 2975 2979 2991 2996 3019 3023 3028 3032 3043 3081", "to_the_nearest_spectators_Å": ["H14–N(l) 2.26", "H29–N(l) 2.30", "H27–N(l) 2.66"], "structure_Å": "Ir1 0.00 0.00 2.08; C2 -3.61 -1.17 3.12; H3 -3.48 -1.31 4.21; H4 -4.60 -1.54 2.85; H5 -3.58 -0.09 2.91; C6 -2.51 -1.92 2.41; C7 -1.08 -1.68 2.81; H8 -1.06 -1.68 3.91; C9 -0.32 -2.84 2.21; H10 0.63 -3.10 2.68; C11 -1.31 -3.98 2.03; H12 -1.14 -4.90 2.62; C13 -2.63 -3.32 2.15; H14 -3.53 -3.88 2.40; C15 -0.05 2.17 2.34; C16 -1.17 1.55 3.00; H17 -2.15 1.60 2.49; C18 -1.25 1.39 4.50; H19 -1.43 2.37 4.98; H20 -2.15 0.78 4.72; C21 -0.01 0.70 5.12; H22 0.67 1.45 5.55; H23 -0.33 0.07 5.96; C24 0.78 -0.16 4.14; H25 0.85 -1.22 4.40; C26 1.82 0.34 3.33; H27 2.59 -0.37 3.00; C28 2.24 1.79 3.36; H29 2.98 1.95 2.58; H30 2.75 1.99 4.32; C31 1.06 2.77 3.18; H32 0.64 3.08 4.15; H33 1.43 3.69 2.70; Ir(s) 0.07 -2.24 0.16; Ir(s) -1.39 0.08 -0.09; Ir(s) 1.41 0.10 -0.13; Ir(s) 0.01 2.35 0.32; Ir(s) -2.72 -2.22 0.20; Ir(s) -1.36 -4.58 -0.02; N(l) -5.39 -3.84 1.12; N(l) 4.10 3.27 1.07; N(l) 4.10 -1.50 1.12"}, "doubts": ["Some of these results are doubtful; see the notes after them."], "notes_on_the_results": {"doubts": ["Ir(cyclo[CCH2CH2CHCHCH2CH2CH])(MeCp)* has a ring that lies on the surface, and holds its Ir by only one carbon, so it's well on the way to splitting.", "Ir(cyclo[CCH2CH2CHCHCH2CH2CH])(MeCp)* on the clean face has a ring that lies on the slab, and holds its Ir by only one carbon, so it's well on the way to splitting."]}, "run_times": ["a search for a fragment's layers with the learned potential PET-MAD (181 atoms): 3,808 s on 16 vCPUs (Intel Xeon).", "anneals by molecular dynamics, and relaxations with a learned potential, and not DFT (156 atoms): 113 s on one shared H100.", "relaxations with a learned potential, and not DFT, 2 runs (156 to 189 atoms): 1 s each on one shared H100.", "rev-vdW-DF2 relaxation of a slab in our DFT code, 8 runs (156 to 189 atoms): 243 to 2,524 s each on 16 vCPUs (AMD EPYC, Intel Xeon).", "a run of our DFT code that needed more memory, 3 runs (156 to 189 atoms): 254 to 461 s each on 16 vCPUs (AMD EPYC, Intel Xeon).", "rev-vdW-DF2 single point on a slab in our DFT code, with a search for lower electronic states, 3 runs (156 to 189 atoms): 745 to 1,382 s each on 32 vCPUs (AMD EPYC, Intel Xeon).", "a search for a fragment's poses with the learned potential PET-MAD (183 atoms): 1,845 s on 16 vCPUs (AMD EPYC).", "a search for a fragment's poses among spectators with the learned potential PET-MAD (189 atoms): 1,153 s on 16 vCPUs (Intel Xeon).", "r²SCAN+rVV10 single point on a slab in our DFT code, with a search for lower electronic states, 2 runs (156 to 189 atoms): 657 to 1,810 s each on 16 vCPUs (Intel Xeon).", "optB88-vdW single point on a slab in our DFT code, with a search for lower electronic states, 2 runs (156 to 189 atoms): 266 to 620 s each on 16 vCPUs (AMD EPYC, Intel Xeon).", "RPBE single point on a slab in our DFT code, with a search for lower electronic states, 2 runs (156 to 189 atoms): 156 to 200 s each on 16 vCPUs (AMD EPYC).", "rev-vdW-DF2 single point on a slab in our DFT code, with a search for lower electronic states (156 atoms): 117 s on 16 vCPUs (Intel Xeon).", "rev-vdW-DF2 force constants of an adsorbate by finite differences in our DFT code, 6 runs (189 atoms): 1,583 to 6,722 s each on 16 vCPUs (AMD EPYC, Intel Xeon)."]}